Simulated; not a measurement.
{"formula": "Y3Mg3Ag2", "space_group": "P-62m", "property": "plasma frequency and Fermi velocity", "method": {"name": "r²SCAN", "program": "The DFT code and BoltzTraP2 26.3.1", "known_error": "In our tests on 28 metals, its plasma frequencies missed the measured ones by 13% in the median and were mostly too high, most of all in the magnets Fe and FeSn, at 1.7 and 2.6 times the measured."}, "notes": ["BoltzTraP2 interpolated the bands from 594 irreducible k-points. The sums over the Fermi surface are at 300 K, without spin–orbit coupling. The plasma frequency is Drude's, unscreened. All electrons are taken to have one mean free path λ, which isn't calculated. Correlations that make electrons heavier are left out."], "structure": {"cell": {"a": 7.859, "c": 3.814}, "sites": [["Y", "3f", 0.4166, 0, 0], ["Mg", "3g", 0.7691, 0, 0.5], ["Ag", "2d", "1/3", "2/3", 0.5]], "relaxed_in": "r²SCAN", "starting_structure": "a calculated one from the Alexandria database"}, "values": {"plasma_frequency_eV": 3.72, "rms_fermi_velocity_1e5_m_per_s": 3.96, "resistivity_times_mean_free_path_1e-16_ohm_m2": 15.7, "lowest_plasma_frequency_eV": 3.42, "highest_plasma_frequency_eV": 4.26, "resistivity_times_mean_free_path_along_best_axis_1e-16_ohm_m2": 10.2, "resistivity_times_mean_free_path_along_worst_axis_1e-16_ohm_m2": 21.5}, "ground_state": {"method": "r²SCAN", "program": "dft", "energy_above_hull_meV_per_atom": 64, "magnetic_order": "none"}, "notes_on_the_results": {"notes": ["The plasma frequency is 3.42 eV in the ab plane and 4.26 along c, with a root mean square of 3.72. On their own k-mesh, these sums have 0.86 states per eV and atom at the Fermi level.", "The resistivity times λ is 21.5 × 10⁻¹⁶ Ω m² in the ab plane and 10.2 along c, with a harmonic mean of 15.7."]}, "run_times": {"this_property": ["r²SCAN single point with band energies, 2 runs (8 atoms, 250 k-points): 18 s (bands at 49 k-points) and 30 s (bands at 108 k-points) on 4 vCPUs (AMD EPYC).", "r²SCAN single point with band energies, 5 runs (8 atoms, 250 k-points): from 11 s (bands at 247 k-points) to 22 s (bands at 594 k-points) on 16 vCPUs (AMD EPYC), summing to 82 s.", "BoltzTraP2, band interpolation and Boltzmann transport, 4 runs (8 atoms, 6 bands): from 3 s (49 irreducible k-points) to 7 s (594 irreducible k-points) on 4 vCPUs (AMD EPYC), summing to 18 s.", "Together these used 26 vCPU-minutes."]}}